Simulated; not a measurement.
{"series": "Core levels of the products of the adsorption of SiHx on bare RuAl(110)", "what_changes": "the number of H", "about": "These values are gathered from the members' own records, and the series may have further members that aren't given here. A pair of members is compared in the methods that have both. The methods disagree on it if two put it in opposite orders, each by more than any stated margin, and it's otherwise too close to tell if one is within that margin. Signs are counted likewise. A percentage is null where the mean size is within the margin. Agreement between methods doesn't show that they're right.", "quantities": [{"quantity": "Si 2p3/2 binding energy from the Fermi level, in eV", "methods_and_checks": ["Plane-wave PAW DFT in VASP 6.6.1, as the difference of total energies with and without a core hole, corrected on a surface for the hole's periodic images. Each functional takes the same structure, which r²SCAN+rVV10 in our DFT code relaxed, mostly from a learned potential's proposal. Each element's binding energies are tied to one measured line, so the functionals' agreement on their size shows little, and it's their changes between members that test them. The runs have a frozen core, and on our test molecules r²SCAN's 2p shifts of Al, Si, P and S were on average 6 to 7% larger than all-electron PySCF's, by up to 0.6 eV, and some metals' were off by as large a share or more. A small shift whose initial- and final-state parts nearly cancel can be off by a larger one. A member with unlike atoms of an element gives the sort that its note names. Unless the quantity names an element, that atom can be of another element from one member to the next, as the one that binds comes first. Outside metals each face has its own zero, its vacuum level, so a change of binding energy between faces includes that of their potentials, and spectra wouldn't show it as it stands. Members can differ in their site and coverage, and their own records have the known errors."], "members": [{"member": "SiH2", "note": "2p3/2 of Si in SiH, bonded to H, and to 2 Ru of the surface; its sort is unchecked against measurements", "r²SCAN": 99.17, "RPBE": 99.24, "PBEsol": 99.34}, {"member": "SiH3", "note": "2p3/2 of Si in SiH, bonded to H, and to 2 Ru of the surface; its sort is unchecked against measurements", "r²SCAN": 99.2, "RPBE": 99.26, "PBEsol": 99.37}, {"member": "SiH4", "note": "2p3/2 of Si in SiH2, bonded to 2 H, and to 2 Ru of the surface; its sort is unchecked against measurements", "r²SCAN": 98.72, "RPBE": 98.82, "PBEsol": 98.86}], "agreement": {"margin": 0.1, "all methods": {"on_each_member's_sign": {"agree": 3, "disagree": 0}, "on_each_pair's_order": {"agree": 2, "disagree": 0, "too_close_to_tell": 1}}, "RPBE against r²SCAN": {"on_each_member's_sign": {"agree": 3, "disagree": 0}, "on_each_pair's_order": {"agree": 2, "disagree": 0, "too_close_to_tell": 1}, "mean_difference": 0.0767, "mean_absolute_difference_as_percent_of_the_mean_size": 0.1, "mean_absolute_difference_in_changes_between_members_as_percent_of_their_mean_size": 8.3}, "PBEsol against r²SCAN": {"on_each_member's_sign": {"agree": 3, "disagree": 0}, "on_each_pair's_order": {"agree": 2, "disagree": 0, "too_close_to_tell": 1}, "mean_difference": 0.16, "mean_absolute_difference_as_percent_of_the_mean_size": 0.2, "mean_absolute_difference_in_changes_between_members_as_percent_of_their_mean_size": 6.3}}}, {"quantity": "shift of the named atom's line from the free molecule's, in eV", "methods_and_checks": ["Plane-wave PAW DFT in VASP 6.6.1, as the difference of total energies with and without a core hole, corrected on a surface for the hole's periodic images. Each functional takes the same structure, which r²SCAN+rVV10 in our DFT code relaxed, mostly from a learned potential's proposal. Each element's binding energies are tied to one measured line, so the functionals' agreement on their size shows little, and it's their changes between members that test them. The runs have a frozen core, and on our test molecules r²SCAN's 2p shifts of Al, Si, P and S were on average 6 to 7% larger than all-electron PySCF's, by up to 0.6 eV, and some metals' were off by as large a share or more. A small shift whose initial- and final-state parts nearly cancel can be off by a larger one. A member with unlike atoms of an element gives the sort that its note names. Unless the quantity names an element, that atom can be of another element from one member to the next, as the one that binds comes first. Outside metals each face has its own zero, its vacuum level, so a change of binding energy between faces includes that of their potentials, and spectra wouldn't show it as it stands. Members can differ in their site and coverage, and their own records have the known errors."], "members": [{"member": "SiH2", "note": "2p3/2 of Si in SiH, bonded to H, and to 2 Ru of the surface; counted from free SiH2's Si bonded to 2 H; its sort is unchecked against measurements", "r²SCAN": -4.37, "RPBE": -4.48, "PBEsol": -4.28}, {"member": "SiH4", "note": "2p3/2 of Si in SiH2, bonded to 2 H, and to 2 Ru of the surface; counted from free SiH4's Si bonded to 4 H; its sort is unchecked against measurements", "r²SCAN": -3.63, "RPBE": -3.7, "PBEsol": -3.44}], "agreement": {"margin": 0.1, "all methods": {"on_each_member's_sign": {"agree": 2, "disagree": 0}, "on_each_pair's_order": {"agree": 1, "disagree": 0}}, "RPBE against r²SCAN": {"on_each_member's_sign": {"agree": 2, "disagree": 0}, "on_each_pair's_order": {"agree": 1, "disagree": 0}, "mean_difference": -0.09, "mean_absolute_difference_as_percent_of_the_mean_size": 2.3, "mean_absolute_difference_in_changes_between_members_as_percent_of_their_mean_size": 5.4}, "PBEsol against r²SCAN": {"on_each_member's_sign": {"agree": 2, "disagree": 0}, "on_each_pair's_order": {"agree": 1, "disagree": 0}, "mean_difference": 0.14, "mean_absolute_difference_as_percent_of_the_mean_size": 3.5, "mean_absolute_difference_in_changes_between_members_as_percent_of_their_mean_size": 13.5}}}, {"quantity": "shift from the substrate's own line, of a surface atom that the species has changed, in eV", "methods_and_checks": ["Plane-wave PAW DFT in VASP 6.6.1, as the difference of total energies with and without a core hole, corrected on a surface for the hole's periodic images. Each functional takes the same structure, which r²SCAN+rVV10 in our DFT code relaxed, mostly from a learned potential's proposal. Each element's binding energies are tied to one measured line, so the functionals' agreement on their size shows little, and it's their changes between members that test them. The runs have a frozen core, and on our test molecules r²SCAN's 2p shifts of Al, Si, P and S were on average 6 to 7% larger than all-electron PySCF's, by up to 0.6 eV, and some metals' were off by as large a share or more. A small shift whose initial- and final-state parts nearly cancel can be off by a larger one. A member with unlike atoms of an element gives the sort that its note names. Unless the quantity names an element, that atom can be of another element from one member to the next, as the one that binds comes first. Outside metals each face has its own zero, its vacuum level, so a change of binding energy between faces includes that of their potentials, and spectra wouldn't show it as it stands. Members can differ in their site and coverage, and their own records have the known errors."], "members": [{"member": "SiH2", "note": "3d5/2 of surface Ru bonded to H, 6 Al and 4 Ru, and to Si of the species; its sort is unchecked against measurements", "r²SCAN": 0.39, "RPBE": 0.36, "PBEsol": 0.33}, {"member": "SiH3", "note": "3d5/2 of surface Ru bonded to H, 6 Al and 4 Ru, and to Si of the species; its sort is unchecked against measurements", "r²SCAN": 0.4, "RPBE": 0.37, "PBEsol": 0.34}, {"member": "SiH4", "note": "3d5/2 of surface Ru bonded to H, 6 Al and 4 Ru, and to Si of the species; its sort is unchecked against measurements", "r²SCAN": 0.27, "RPBE": 0.25, "PBEsol": 0.22}], "agreement": {"margin": 0.1, "all methods": {"on_each_member's_sign": {"agree": 3, "disagree": 0}, "on_each_pair's_order": {"agree": 2, "disagree": 0, "too_close_to_tell": 1}}, "RPBE against r²SCAN": {"on_each_member's_sign": {"agree": 3, "disagree": 0}, "on_each_pair's_order": {"agree": 2, "disagree": 0, "too_close_to_tell": 1}, "mean_difference": -0.0267, "mean_absolute_difference_as_percent_of_the_mean_size": 7.5, "mean_absolute_difference_in_changes_between_members_as_percent_of_their_mean_size": null}, "PBEsol against r²SCAN": {"on_each_member's_sign": {"agree": 3, "disagree": 0}, "on_each_pair's_order": {"agree": 2, "disagree": 0, "too_close_to_tell": 1}, "mean_difference": -0.0567, "mean_absolute_difference_as_percent_of_the_mean_size": 16.0, "mean_absolute_difference_in_changes_between_members_as_percent_of_their_mean_size": null}}}]}